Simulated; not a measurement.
{"formula": "YMgCuP2", "space_group": "P3m1", "property": "Raman spectrum", "method": {"name": "harmonic modes at Γ, from force constants, Born charges and Raman tensors by perturbation theory in r²SCAN, with Placzek's formula for a powder's areas at 532 nm and 300 K, off resonance", "program": "The DFT code, with our own scripts for the modes, their symmetries and their areas", "known_error": "In our tests on 40 insulators, half of 110 measured Raman lines were met within 1.4%, and nine in ten within 7%; the line of largest area was the one that is measured strongest in 8 of 10 crystals (whose spectra we took from memory), and no efficiency was set against a measured one."}, "notes": ["Strongest means of largest area. Widths aren't calculated, and a narrow line may stand taller.", "Only a few kinds of bond are examined in naming a mode's motion, so it may also stretch others.", "Copper's filled 3d levels lie too high in r²SCAN, which often makes the gap far too narrow, so the electrons' response may be several times too large.", "Stability away from Γ wasn't calculated."], "caution": "Some of these results are doubtful; see the notes after them.", "structure": {"cell": {"a": 4.022, "c": 6.752}, "sites": [["Y", "1a", 0, 0, 0], ["Mg", "1b", "1/3", "2/3", 0.3996], ["Cu", "1c", "2/3", "1/3", 0.6759], ["P", "1b", "1/3", "2/3", 0.767], ["P", "1c", "2/3", "1/3", 0.2575]], "relaxed_in": "r²SCAN", "starting_structure": "a calculated one, made by putting other elements into a structure from the Materials Project or the Crystallography Open Database and relaxing it with the learned potential PET-OMat"}, "values": {"lines_allowed_by_symmetry": 8, "strongest_line_cm-1": 229, "strongest_line_percent_of_area": 28, "strongest_line_efficiency_1e-9_per_cm_per_sr": 4800, "total_efficiency_1e-9_per_cm_per_sr": 17000, "lines": [{"frequency_cm-1": 93, "symmetry": "A1", "area_percent_of_strongest": 35, "kinetic_energy_and_motion": "Cu 70%, P 20%; stretches Cu–P"}, {"frequency_cm-1": 118, "symmetry": "E", "area_percent_of_strongest": 86, "kinetic_energy_and_motion": "Cu 63%, Y 17%"}, {"frequency_cm-1": 151, "symmetry": "E", "area_percent_of_strongest": 82, "kinetic_energy_and_motion": "Y 38%, Mg 34%, P 27%"}, {"frequency_cm-1": 229, "symmetry": "A1", "area_percent_of_strongest": 100, "kinetic_energy_and_motion": "Y 51%, P 44%"}, {"frequency_cm-1": 264, "symmetry": "E", "area_percent_of_strongest": 23, "kinetic_energy_and_motion": "P 83%; stretches Cu–P"}, {"frequency_cm-1": 288, "symmetry": "A1", "area_percent_of_strongest": 12, "kinetic_energy_and_motion": "P 63%, Mg 32%"}, {"frequency_cm-1": 342, "symmetry": "E", "area_percent_of_strongest": 17, "kinetic_energy_and_motion": "P 53%, Mg 47%; stretches Mg–P"}, {"frequency_cm-1": 374, "symmetry": "A1", "area_percent_of_strongest": 2, "kinetic_energy_and_motion": "Mg 52%, P 48%; stretches Mg–P"}], "optical_modes_by_where_symmetry_allows_them": {"Raman and infrared": "4A1 + 4E"}, "mean_electronic_permittivity": 12.09}, "ground_state": {"method": "r²SCAN", "program": "dft", "energy_above_hull_meV_per_atom": 0, "magnetic_order": "none"}, "notes_on_the_results": {"notes": ["The line at 118 cm⁻¹ is 86% as strong as the strongest, so a small error could make them change places.", "In the vibration at 229 cm⁻¹, with the largest move of an atom taken as 0.1 Å, the first-order changes of length include −0.01 to +0.08 Å for Cu–P (2.40 to 2.83 Å long, and changing most at 2.83), −0.02 to +0.03 Å for Mg–P (2.48 to 2.51 Å long, and changing most at 2.51) and −0.10 to +0.06 Å for Y–P (2.80 to 2.90 Å long, and changing most at 2.90).", "For the three strongest lines, the sites with at least 15% of the kinetic energy are: Y (51%) and P2 (38%) in the A1 line at 229 cm⁻¹; Cu (63%) and Y (17%) in the E line at 118 cm⁻¹; Y (38%), Mg (34%) and P2 (25%) in the E line at 151 cm⁻¹. An element's sites are numbered in the structure's order.", "With a least direct gap of only 1.45 eV in r²SCAN, the Raman strengths are rough, and in our test a gap of 1.2 eV gave ZnO the wrong strongest line. They grow fast as a gap narrows, so any error in the gap shows in them, and a laser of 2.33 eV that is near the real gap, or above it, gives other strengths, by resonance.", "Polar modes are given at their transverse frequencies, with only the Raman area that is scattered within about 15 cm⁻¹ of those. Their longitudinal and oblique waves scatter at other frequencies, up to 407 cm⁻¹, and are left out of the lines, the total and the shares.", "The remaining notes are on the crystal's structure and ground state.", "In r²SCAN, a gap as narrow as this crystal's is often half the real one, or less."]}, "run_times": {"this_property": ["r²SCAN DFPT Γ-point phonons, permittivity and Born charges with their ground state (5 atoms, 288 k-points, 1,125-point k-mesh for the density and further k-points of its own for the field's response): 37 s on 16 vCPUs (AMD EPYC).", "r²SCAN DFPT Raman tensors and χ⁽²⁾ with their ground state (5 atoms, 144 k-points, 1,352-point k-mesh for the density and further k-points of its own for the field's response): 81 s on 16 vCPUs (AMD EPYC).", "Together these used 31 vCPU-minutes."]}}